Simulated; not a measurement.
{"formula": "MoS2", "space_group": "R3m", "property": "one free layer's structure and bands, and the energy to peel it off the crystal", "method": {"name": "r²SCAN+rVV10, with HSE06 for the gap that is marked so", "program": "dft", "known_error": "In our tests its exfoliation energies lay within the wide scatter of measurements for three crystals and 35% under the one measurement for a fourth, the gaps of 11 monolayers were on average a fifth narrower than tunnelling spectra give on a substrate (which itself narrows them), and the ionisation energies of three dichalcogenides were within 0.15 eV of the usual values on a substrate, so that with the narrow gaps their affinities came out 0.4 to 0.6 eV too large, while wide-gap BN's ionisation energy was 1.5 eV too small. Those tests were all without HSE06."}, "notes": ["The layer's values leave out spin–orbit coupling.", "The shortest contact between the crystal's layers is S–S.", "The layer was relaxed with about 14 Å of vacuum between its images, keeping its symmetry, and wasn't tested for distortions or unstable vibrations. Its cell is converged to about 0.3% by its stress, with any steps made between relaxations in fixed cells.", "The space group and the ground state are the bulk crystal's, as are the sizes of the errors in the later notes, though their warnings about the method hold for the layer too."], "caution": "Some of these results are doubtful; see the notes after them.", "values": {"exfoliation_energy_meV_per_Å2": 22.3, "exfoliation_energy_meV_per_atom": 65, "layer_band_gap_eV": 1.74, "layer_gap_is_direct": null, "layer_least_direct_gap_eV": 1.8, "layer_least_direct_gap_at": "K", "layer_band_gap_hse06_eV": 2.14, "layer_ionisation_energy_eV": 6.15, "layer_electron_affinity_eV": 4.41, "layer_magnetic_order": "none", "layer_thickness_between_outermost_nuclei_Å": 3.11, "layer_strain_when_freed_percent": 0.0, "layer_spacing_in_the_crystal_Å": 6.19, "shortest_contact_between_layers_Å": 3.59}, "structure": {"free_layer": {"layer_group_in_its_standard_setting": "p-6m2", "cell": {"a": 3.175, "b": 3.175, "gamma": 120.0}, "columns": ["element", "x", "y", "height_Å"], "atoms": [["Mo", 0.6667, 0.3333, 0.0], ["S", 0.0, 0.0, -1.554], ["S", 0.0, 0.0, 1.554]], "relaxed_in": "r²SCAN+rVV10"}, "bulk_crystal": {"cell": {"a": 3.175, "c": 18.585}, "sites": [["Mo", "3a", 0, 0, 0], ["S", "3a", 0, 0, 0.2497], ["S", "3a", 0, 0, 0.417]], "relaxed_in": "r²SCAN+rVV10", "starting_structure": "a measured one from the Crystallography Open Database"}}, "ground_state": {"method": "r²SCAN+rVV10", "program": "dft", "energy_above_hull_meV_per_atom": 0, "magnetic_order": "none"}, "notes_on_the_results": {"notes": ["The layer's gap comes out indirect, with its valence top at Γ and its conduction bottom at K, but by under 0.1 eV, too little for the method to settle.", "In HSE06, by the DFT code, at the same positions and without spin–orbit coupling, the layer's gap is 2.14 eV, direct or nearly so. The crystal's gap in HSE06 is 1.42 eV.", "The remaining notes are on the crystal's structure and ground state.", "At its size, the gap in r²SCAN+rVV10 is typically 20 to 40% too narrow, by our tests, and can be under half the real one."]}, "run_times": {"this_property": ["r²SCAN+rVV10 single point, 4 runs (3 atoms): from 5 s to 9 s (both of those: 49 k-points, cell with vacuum) on 4 vCPUs, summing to 26 s.", "r²SCAN+rVV10 relaxation in a fixed cell, 2 runs (3 atoms, 49 k-points, cell with vacuum): 12 s (2 steps) and 23 s (4 steps) on 4 vCPUs (Intel Xeon).", "r²SCAN+rVV10 single point with band energies, 2 runs (3 atoms, 49 k-points, cell with vacuum): 9 s (bands at 15 k-points) and 16 s (bands at 67 k-points) on 4 vCPUs.", "HSE06 single point with band energies, 2 runs (3 atoms): 27 s (98 k-points, bands at 4 k-points, cell with vacuum) and 28 s (432 k-points, bands at 3 k-points) on 16 vCPUs (AMD EPYC).", "Together these used 20 vCPU-minutes."]}}